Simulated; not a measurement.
{"formula": "KBrF4", "space_group": "I4/mcm", "property": "Bader charges", "method": {"name": "r²SCAN, with Bader's analysis of the density", "program": "our DFT code", "known_error": "In our tests on over 100 crystals, our DFT code's and VASP's mean charges of an element differed by 0.01 e in the median, and by about 0.3 e at most, in perchlorates, where our DFT code's match a calculation with all the electrons."}, "notes": ["A Bader charge is not an oxidation state: in a salt it's usually smaller, and in an alloy it also counts how the atoms share the space.", "Our own script averages the atoms' charges, and gives any maximum of the density on a bond between two like atoms of a non-metal or metalloid to those atoms.", "The remaining notes are on the crystal's structure and ground state.", "The gap of a halide in r²SCAN is typically 25 to 35% too narrow, by our tests."], "caution": "The crystal's structure or ground state is in some doubt; see the notes after the results.", "values": {"mean_charges_e": {"K": 0.92, "Br": 1.53, "F": -0.61}, "mean_basin_volumes_Å3": {"K": 19.1, "Br": 17.8, "F": 16.2}}, "structure": {"cell": {"a": 6.17, "c": 11.058}, "sites": [["K", "4a", 0, 0, 0.25], ["Br", "4d", 0, 0.5, 0], ["F", "16l", 0.1551, 0.6551, 0.1226]], "relaxed_in": "r²SCAN", "starting_structure": "a measured one from the Crystallography Open Database"}, "ground_state": {"method": "r²SCAN", "program": "our DFT code", "energy_above_hull_meV_per_atom": 0, "magnetic_order": "none"}, "notes_on_the_results": {"notes": ["The basins leave out 3% of the cell, where the density is under 0.001 electrons per bohr³.", "The remaining notes are on the crystal's structure and ground state.", "Learned potentials relaxed some other structures of this formula and put them higher, and DFT didn't calculate them, so one may still be lower."]}, "run_times": {"this_property": ["Our DFT code, r²SCAN single point with Bader charges (12 atoms, 200 k-points): 8 s on 4 vCPUs (AMD EPYC)."]}}